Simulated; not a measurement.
{"formula": "Sc3PdO", "space_group": "Cmcm", "property": "electric field gradients and quadrupole couplings", "method": {"name": "r²SCAN", "program": "dft", "known_error": "In our tests on 74 crystals, 83 quadrupole couplings of various elements lay typically 10% from the measured ones, and within 25% four times in five, though small ones can be far off."}, "notes": ["The gradients are for atoms at rest. Vzz is the tensor's principal value of largest size. A coupling is the size of eQVzz/h, for the isotope's tabulated quadrupole moment Q (Stone, IAEA, INDC(NDS)-0833, 2021). A site's number counts its element's sites in the structure's order."], "caution": "Some of these results are doubtful; see the notes after them.", "structure": {"cell": {"a": 3.342, "b": 11.572, "c": 8.548}, "sites": [["Sc", "4c", 0, 0.0527, 0.25], ["Sc", "8f", 0, 0.3723, 0.0599], ["Pd", "4c", 0, 0.7479, 0.25], ["O", "4a", 0, 0, 0]], "relaxed_in": "r²SCAN", "starting_structure": "a calculated one from the Alexandria database"}, "values": {"sites": {"Sc1": {"Vzz_1e21_V_per_m2": -2.66, "asymmetry": 0.66, "Vzz_axis": "along a", "isotope": "45Sc", "quadrupole_coupling_size_MHz": 14.2, "highest_NQR_line_MHz": 2.9}, "Sc2": {"Vzz_1e21_V_per_m2": -0.66, "asymmetry": 0.03, "Vzz_axis": "at 64° to its shortest bond (to O)", "isotope": "45Sc", "quadrupole_coupling_size_MHz": 3.53, "highest_NQR_line_MHz": 0.757}, "Pd": {"Vzz_1e21_V_per_m2": null}, "O": {"Vzz_1e21_V_per_m2": 1.66, "asymmetry": 0.22, "isotope": "17O", "quadrupole_coupling_size_MHz": 1.03, "highest_NQR_line_MHz": 0.306}}}, "ground_state": {"method": "r²SCAN", "program": "dft", "energy_above_hull_meV_per_atom": 44, "magnetic_order": "none"}, "notes_on_the_results": {"notes": ["In 10²¹ V/m², Vzz comes out as −7.62 (asymmetry 0.83) at Pd. That isn't given as a value, since it's what is left of large parts that cancel, on which our codes have disagreed.", "At O, a coarser mesh of k-points may change the gradient by up to a quarter, or by 0.04 × 10²¹ V/m² where it is small.", "Where the asymmetry is near 1, Vzz's sign and axis say little.", "The remaining notes are on the crystal's structure and ground state.", "The crystal lies 44 meV per atom above another structure of this formula, one built by analogy with a form of Sc₃AgO, in space group I4/mcm."]}, "run_times": {"this_property": ["r²SCAN single point with electric field gradients, 2 runs (10 atoms): 15 s (1,176 k-points) and 23 s (2,430 k-points) on 16 vCPUs (AMD EPYC)."]}}